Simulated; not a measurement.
{"formula": "MgMn2AuN", "space_group": "P4/mmm", "property": "Mössbauer parameters", "of": {"nucleus": "197Au"}, "method": {"name": "r²SCAN", "program": "dft", "known_error": "Those of linear gold(I) were 11 to 38% too small, and those of square-planar gold(III) up to 1.9 mm/s off, most of all where the measured one is near zero. These runs use the DFT code's usual PAW data, as the ground state did."}, "notes": ["The hyperfine field rests on the calculated magnetic order, leaves out its orbital and dipolar parts, which can be as large, and isn't given as a value. It has hardly been tested at this nucleus, and may be several times off.", "Spin–orbit coupling is left out, which can move the gradients at and beside Au. In our tests it moved some heavy elements' by next to nothing, and Bi's in Bi₂Se₃ by over half.", "The gradients are those of the magnetic state, whose order, uneven filling of the orbitals or slight distortion can give a site a gradient or an asymmetry that the structure's symmetry forbids.", "The line was fitted to shifts from −1.47 to +2.45 mm/s, so one outside that range may be further off.", "The remaining notes are on the crystal's structure and ground state.", "r²SCAN can give a metal moments that are too large, or that the real one lacks, and can choose the wrong order.", "r²SCAN's large moments on Mn made several metals' volumes over 5% too large in our tests."], "values": {"sites": {"Au": {"isomer_shift_mm_per_s": null, "quadrupole_splitting_mm_per_s": -1.02, "Vzz_1e21_V_per_m2": -9.58, "asymmetry": 0, "Vzz_axis": "along c", "contact_hyperfine_field_T": null}}}, "structure": {"cell": {"a": 4.015, "c": 4.28}, "sites": [["Mg", "1a", 0, 0, 0], ["Mn", "2e", 0, 0.5, 0.5], ["Au", "1c", 0.5, 0.5, 0], ["N", "1b", 0, 0, 0.5]], "relaxed_in": "r²SCAN", "starting_structure": "a calculated one from the Alexandria database"}, "ground_state": {"method": "r²SCAN", "program": "dft", "energy_above_hull_meV_per_atom": 29, "magnetic_order": "antiferromagnetic"}, "notes_on_the_results": {"notes": ["The parameters are for atoms at rest. Velocities are for the γ ray of 77.3 keV. The splitting has the sign of eQVzz, for the ground level's tabulated quadrupole moment Q of +547 mb (Stone, IAEA, INDC(NDS)-0833, 2021).", "At Au the isomer shift comes out as +5.08 mm/s.", "At Au the calculation gives a contact hyperfine field of zero.", "By Löwdin's projections in the DFT code, Au's d orbitals hold 9.76 electrons, and dxy + dx²−y² − (dxz + dyz)/2 − dz² is +0.02, with z along the axis of Vzz. These counts move charge from anions to cations, so they compare only between sites with like neighbours, and to about 0.03 electron. A positive imbalance makes Vzz more positive, but uneven p orbitals, which aren't counted, often outweigh it.", "The isomer shift is against a source in Pt, from the density at the nucleus by a straight line that is fitted to the measured shifts of 12 sites. It misses those by nearly a fifth of their range, so the shift isn't given as a value."]}, "run_times": {"this_property": ["r²SCAN single point with electric field gradients (5 atoms, 5,780 k-points, spin-polarised): 2.4 min on 4 vCPUs (Intel Xeon).", "r²SCAN single point with electric field gradients on a coarser k-mesh as a check (5 atoms, 2,560 k-points, spin-polarised): 1.9 min on 4 vCPUs (Intel Xeon).", "r²SCAN single point (5 atoms, 1,152 k-points, spin-polarised): 60 s on 4 vCPUs (Intel Xeon).", "Together these used 21 vCPU-minutes."]}}